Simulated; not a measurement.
{"formula": "Y2Au3Ga2", "space_group": "C2/m", "property": "plasma frequency and Fermi velocity", "method": {"name": "r²SCAN", "program": "The DFT code and BoltzTraP2 26.3.1", "known_error": "In our tests on 28 metals, its plasma frequencies missed the measured ones by 13% in the median and were mostly too high, most of all in the magnets Fe and FeSn, at 1.7 and 2.6 times the measured."}, "notes": ["BoltzTraP2 interpolated the bands from 396 irreducible k-points. The sums over the Fermi surface are at 300 K, without spin–orbit coupling. The plasma frequency is Drude's, unscreened. All electrons are taken to have one mean free path λ, which isn't calculated. Correlations that make electrons heavier are left out."], "values": {"plasma_frequency_eV": 3.89, "rms_fermi_velocity_1e5_m_per_s": 5.07, "resistivity_times_mean_free_path_1e-16_ohm_m2": 17.4, "lowest_plasma_frequency_eV": 2.34, "highest_plasma_frequency_eV": 5.2, "resistivity_times_mean_free_path_along_best_axis_1e-16_ohm_m2": 9.9, "resistivity_times_mean_free_path_along_worst_axis_1e-16_ohm_m2": 44.3}, "structure": {"cell": {"a": 10.531, "b": 4.08, "c": 7.175, "beta": 114.74}, "sites": [["Y", "4i", 0.3653, 0, 0.2321], ["Au", "2a", 0, 0, 0], ["Au", "4i", 0.1157, 0, 0.437], ["Ga", "4i", 0.3465, 0, 0.7922]], "relaxed_in": "r²SCAN", "starting_structure": "a calculated one from the Alexandria database"}, "ground_state": {"method": "r²SCAN", "program": "dft", "energy_above_hull_meV_per_atom": 70, "magnetic_order": "none"}, "notes_on_the_results": {"notes": ["The plasma frequency is 5.20 eV along b, 3.59 along a and 2.34 normal to the ab plane, with a root mean square of 3.89. On their own k-mesh, these sums have 0.45 states per eV and atom at the Fermi level.", "The resistivity times λ is 9.90 × 10⁻¹⁶ Ω m² along b, 20.5 at 4° from a and 44.3 at 4° from the normal to the ab plane, with a harmonic mean of 17.4."]}, "run_times": {"this_property": ["r²SCAN single point with band energies, 3 runs (7 atoms, 384 k-points): from 9 s (bands at 396 k-points) to 17 s (bands at 320 k-points) on 16 vCPUs (AMD EPYC), summing to 36 s.", "BoltzTraP2, band interpolation and Boltzmann transport, 2 runs (7 atoms, 4 bands): 3 s (144 irreducible k-points) and 4 s (396 irreducible k-points) on 4 vCPUs (AMD EPYC).", "Together these used 10 vCPU-minutes."]}}